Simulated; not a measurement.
{"formula": "Sc5CoCu2", "space_group": "Pbam", "property": "a calculation that gave no result", "of": {"calculation": "the spins' linear response", "settings": {"transition": "Curie", "functional": "r2SCAN"}}, "method": {"name": "the spins' linear response, for the crystal as relaxed in r²SCAN", "program": "dft"}, "notes": ["The remaining notes are on the crystal's structure and ground state.", "r²SCAN puts the magnetic metals Cr, Fe and Co too low in energy beside many of their compounds, so one that has been made can seem unstable, most of all where that element is among its competing phases."], "caution": "The crystal's structure or ground state is in some doubt; see the notes after the results.", "structure": {"cell": {"a": 6.026, "b": 10.748, "c": 4.55}, "sites": [["Sc", "2a", 0, 0, 0], ["Sc", "4g", 0.1448, 0.2902, 0], ["Sc", "4h", 0.1727, 0.6012, 0.5], ["Co", "2c", 0, 0.5, 0], ["Cu", "4h", 0.1105, 0.8623, 0.5]], "relaxed_in": "r²SCAN", "starting_structure": "a calculated one from the Alexandria database"}, "ground_state": {"method": "r²SCAN", "program": "dft", "energy_above_hull_meV_per_atom": 53, "magnetic_order": "ferrimagnetic", "kind_of_order_is_decided_in_this_method": false}, "notes_on_the_results": {"notes": ["The calculation in r²SCAN gave no ordering temperature. The response couldn't be completed, as happens where a moment dies on the finer mesh or the state is unstable, so there are no values.", "The remaining notes are on the crystal's structure and ground state.", "The magnetic order is undecided, since the lowest states are too close to rank with confidence. DFT often gives a metal weak moments that the real one lacks, so this one's may not be real."]}, "run_times": {"this_calculation": ["r²SCAN single point (16 atoms, 60 k-points, spin-polarised, light settings): 36 s on 4 vCPUs (Intel Xeon).", "r²SCAN single point with exchange couplings, stopped by an error (16 atoms, 352 k-points, spin-polarised): 3.8 min on 16 vCPUs (Intel Xeon).", "Together these used 63 vCPU-minutes."]}}